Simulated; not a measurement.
{"formula": "Tl3Ga9O2S13", "space_group": "P-6", "property": "infrared spectrum", "method": {"name": "r²SCAN, from the harmonic vibrations at Γ and the Born charges", "program": "dft", "known_error": "In our tests of r²SCAN on 200 measured infrared and Raman lines of 41 crystals, half of the frequencies were within 1.6% and nine in ten within 7%, soft ones worst, but no intensity was compared with a measurement."}, "notes": ["By symmetry, the optical modes are 13A′ + 10E″, seen in Raman spectra alone; 13A″, seen in infrared spectra alone; and 16E′, seen in both Raman and infrared spectra.", "Only a few kinds of bond are examined in naming a mode's motion, so it may also stretch others.", "The lines are at their harmonic, transverse frequencies. Stability away from Γ wasn't calculated. Intensities are areas, averaged over directions and for a mole of the formula as it's written. A relative one has the largest as 100, and is null where symmetry forbids the line. Brackets give the direction of the field that is absorbed. Only the main shares of the kinetic energy are given.", "The values leave out spin–orbit coupling.", "The remaining notes are on the crystal's structure and ground state.", "The gap in r²SCAN is typically 20 to 30% too narrow, by our tests.", "With spin–orbit coupling a gap in r²SCAN is usually too narrow, so it needn't be nearer the real one than the gap without."], "caution": "Some of these results are doubtful; see the notes after them.", "values": {"infrared_active_lines": 29, "strongest_line_cm-1": 611, "its_intensity_km_per_mol": 2625, "total_intensity_km_per_mol": 10150, "highest_polar_longitudinal_frequency_cm-1": 630, "lines": [{"frequency_cm-1": 17, "symmetry": "E′ (⊥ c)", "relative_intensity": 0, "raman_active": true, "kinetic_energy": "Tl 95%"}, {"frequency_cm-1": 20, "symmetry": "A″ (∥ c)", "relative_intensity": 0, "raman_active": false, "kinetic_energy": "Tl 81%, S 18%"}, {"frequency_cm-1": 24, "symmetry": "E′ (⊥ c)", "relative_intensity": 2, "raman_active": true, "kinetic_energy": "Tl 94%"}, {"frequency_cm-1": 25, "symmetry": "A″ (∥ c)", "relative_intensity": 2, "raman_active": false, "kinetic_energy": "Tl 64%, S 20%, Ga 16%"}, {"frequency_cm-1": 39, "symmetry": "E′ (⊥ c)", "relative_intensity": 8, "raman_active": true, "kinetic_energy": "Tl 72%, Ga 16%"}, {"frequency_cm-1": 41, "symmetry": "A″ (∥ c)", "relative_intensity": 0, "raman_active": false, "kinetic_energy": "S 70%, Tl 18%"}, {"frequency_cm-1": 48, "symmetry": "A″ (∥ c)", "relative_intensity": 0, "raman_active": false, "kinetic_energy": "Tl 98%"}, {"frequency_cm-1": 64, "symmetry": "A′", "relative_intensity": null, "raman_active": true, "kinetic_energy": "Ga 57%, S 43%"}, {"frequency_cm-1": 69, "symmetry": "E″", "relative_intensity": null, "raman_active": true, "kinetic_energy": "Ga 67%, S 33%"}, {"frequency_cm-1": 94, "symmetry": "A″ (∥ c)", "relative_intensity": 2, "raman_active": false, "kinetic_energy": "Ga 50%, S 47%"}, {"frequency_cm-1": 95, "symmetry": "E″", "relative_intensity": null, "raman_active": true, "kinetic_energy": "Ga 76%, S 22%"}, {"frequency_cm-1": 99, "symmetry": "E′ (⊥ c)", "relative_intensity": 3, "raman_active": true, "kinetic_energy": "Ga 56%, S 40%"}, {"frequency_cm-1": 101, "symmetry": "A′", "relative_intensity": null, "raman_active": true, "kinetic_energy": "S 49%, Ga 32%, O 19%"}, {"frequency_cm-1": 106, "symmetry": "E′ (⊥ c)", "relative_intensity": 5, "raman_active": true, "kinetic_energy": "Ga 62%, S 37%"}, {"frequency_cm-1": 107, "symmetry": "E″", "relative_intensity": null, "raman_active": true, "kinetic_energy": "S 57%, Ga 42%"}, {"frequency_cm-1": 107, "symmetry": "A′", "relative_intensity": null, "raman_active": true, "kinetic_energy": "S 52%, Ga 44%"}, {"frequency_cm-1": 112, "symmetry": "A″ (∥ c)", "relative_intensity": 0, "raman_active": false, "kinetic_energy": "Ga 63%, S 36%", "motion": "turns Ga₃O groups"}, {"frequency_cm-1": 117, "symmetry": "E″", "relative_intensity": null, "raman_active": true, "kinetic_energy": "Ga 50%, S 48%"}, {"frequency_cm-1": 132, "symmetry": "A″ (∥ c)", "relative_intensity": 0, "raman_active": false, "kinetic_energy": "S 69%, Ga 30%"}, {"frequency_cm-1": 133, "symmetry": "E′ (⊥ c)", "relative_intensity": 14, "raman_active": true, "kinetic_energy": "S 80%, Ga 19%"}, {"frequency_cm-1": 138, "symmetry": "A′", "relative_intensity": null, "raman_active": true, "kinetic_energy": "S 59%, Ga 40%"}, {"frequency_cm-1": 148, "symmetry": "E′ (⊥ c)", "relative_intensity": 0, "raman_active": true, "kinetic_energy": "S 50%, Ga 49%"}, {"frequency_cm-1": 164, "symmetry": "E″", "relative_intensity": null, "raman_active": true, "kinetic_energy": "Ga 61%, S 38%"}, {"frequency_cm-1": 165, "symmetry": "E′ (⊥ c)", "relative_intensity": 3, "raman_active": true, "kinetic_energy": "S 60%, Ga 39%"}, {"frequency_cm-1": 165, "symmetry": "A′", "relative_intensity": null, "raman_active": true, "kinetic_energy": "S 87%"}, {"frequency_cm-1": 177, "symmetry": "E′ (⊥ c)", "relative_intensity": 2, "raman_active": true, "kinetic_energy": "Ga 57%, S 43%"}, {"frequency_cm-1": 216, "symmetry": "A′", "relative_intensity": null, "raman_active": true, "kinetic_energy": "Ga 86%"}, {"frequency_cm-1": 220, "symmetry": "A″ (∥ c)", "relative_intensity": 19, "raman_active": false, "kinetic_energy": "O 90%", "motion": "bends Ga₃O groups"}, {"frequency_cm-1": 221, "symmetry": "A′", "relative_intensity": null, "raman_active": true, "kinetic_energy": "S 55%, Ga 45%"}, {"frequency_cm-1": 242, "symmetry": "A″ (∥ c)", "relative_intensity": 0, "raman_active": false, "kinetic_energy": "Ga 69%, S 30%", "motion": "stretches Ga–O symmetrically"}, {"frequency_cm-1": 253, "symmetry": "E′ (⊥ c)", "relative_intensity": 11, "raman_active": true, "kinetic_energy": "S 52%, Ga 48%", "motion": "stretches Ga–S"}, {"frequency_cm-1": 278, "symmetry": "A′", "relative_intensity": null, "raman_active": true, "kinetic_energy": "Ga 65%, S 34%"}, {"frequency_cm-1": 279, "symmetry": "A′", "relative_intensity": null, "raman_active": true, "kinetic_energy": "O 71%, S 17%", "motion": "bends Ga₃O groups"}, {"frequency_cm-1": 313, "symmetry": "E″", "relative_intensity": null, "raman_active": true, "kinetic_energy": "S 81%, Ga 18%", "motion": "stretches Ga–S"}, {"frequency_cm-1": 317, "symmetry": "A″ (∥ c)", "relative_intensity": 53, "raman_active": false, "kinetic_energy": "S 77%, Ga 21%", "motion": "stretches Ga–S"}, {"frequency_cm-1": 321, "symmetry": "E′ (⊥ c)", "relative_intensity": 48, "raman_active": true, "kinetic_energy": "S 75%, Ga 25%", "motion": "stretches Ga–S"}, {"frequency_cm-1": 333, "symmetry": "A′", "relative_intensity": null, "raman_active": true, "kinetic_energy": "S 84%, Ga 16%", "motion": "stretches Ga–S"}, {"frequency_cm-1": 347, "symmetry": "E′ (⊥ c)", "relative_intensity": 22, "raman_active": true, "kinetic_energy": "S 88%", "motion": "stretches Ga–S"}, {"frequency_cm-1": 351, "symmetry": "E″", "relative_intensity": null, "raman_active": true, "kinetic_energy": "S 76%, Ga 23%", "motion": "stretches Ga–S"}, {"frequency_cm-1": 362, "symmetry": "E″", "relative_intensity": null, "raman_active": true, "kinetic_energy": "S 74%, Ga 26%", "motion": "stretches Ga–S"}, {"frequency_cm-1": 362, "symmetry": "E′ (⊥ c)", "relative_intensity": 23, "raman_active": true, "kinetic_energy": "S 76%, Ga 24%", "motion": "stretches Ga–S"}, {"frequency_cm-1": 363, "symmetry": "A″ (∥ c)", "relative_intensity": 6, "raman_active": false, "kinetic_energy": "S 66%, Ga 34%", "motion": "stretches Ga–S"}, {"frequency_cm-1": 365, "symmetry": "A′", "relative_intensity": null, "raman_active": true, "kinetic_energy": "S 66%, Ga 33%", "motion": "stretches Ga–S"}, {"frequency_cm-1": 368, "symmetry": "A″ (∥ c)", "relative_intensity": 32, "raman_active": false, "kinetic_energy": "S 68%, Ga 32%", "motion": "stretches Ga–S"}, {"frequency_cm-1": 370, "symmetry": "A′", "relative_intensity": null, "raman_active": true, "kinetic_energy": "S 69%, Ga 30%", "motion": "stretches Ga–S"}, {"frequency_cm-1": 374, "symmetry": "E′ (⊥ c)", "relative_intensity": 19, "raman_active": true, "kinetic_energy": "S 80%, Ga 20%", "motion": "stretches Ga–S"}, {"frequency_cm-1": 386, "symmetry": "E″", "relative_intensity": null, "raman_active": true, "kinetic_energy": "S 70%, Ga 29%", "motion": "stretches Ga–S"}, {"frequency_cm-1": 388, "symmetry": "A′", "relative_intensity": null, "raman_active": true, "kinetic_energy": "S 75%, Ga 25%", "motion": "stretches Ga–S"}, {"frequency_cm-1": 391, "symmetry": "A″ (∥ c)", "relative_intensity": 0, "raman_active": false, "kinetic_energy": "S 73%, Ga 27%", "motion": "stretches Ga–S"}, {"frequency_cm-1": 393, "symmetry": "E′ (⊥ c)", "relative_intensity": 6, "raman_active": true, "kinetic_energy": "S 77%, Ga 23%", "motion": "stretches Ga–S"}, {"frequency_cm-1": 596, "symmetry": "E″", "relative_intensity": null, "raman_active": true, "kinetic_energy": "O 92%", "motion": "stretches Ga–O antisymmetrically"}, {"frequency_cm-1": 611, "symmetry": "E′ (⊥ c)", "relative_intensity": 100, "raman_active": true, "kinetic_energy": "O 91%", "motion": "stretches Ga–O antisymmetrically"}]}, "structure": {"cell": {"a": 9.643, "c": 7.443}, "sites": [["Tl", "1a", 0, 0, 0], ["Tl", "1b", 0, 0, 0.5], ["Tl", "1c", "1/3", "2/3", 0], ["Ga", "3k", 0.072, 0.4566, 0.5], ["Ga", "6l", 0.4421, 0.2458, 0.2348], ["O", "2i", "2/3", "1/3", 0.2361], ["S", "1d", "1/3", "2/3", 0.5], ["S", "3j", 0.3616, 0.3337, 0], ["S", "3k", 0.3852, 0.3388, 0.5], ["S", "6l", 0.0222, 0.3176, 0.2453]], "relaxed_in": "r²SCAN", "starting_structure": "a calculated one from the Materials Project"}, "ground_state": {"method": "r²SCAN", "program": "dft", "energy_above_hull_meV_per_atom": 7, "magnetic_order": "none"}, "notes_on_the_results": {"notes": ["The Born charges, as means over directions and each element's atoms, are 2.07 for Tl, 2.66 for Ga, −2.46 for O and −1.94 for S. A line's dipole needn't follow from the mean Born charges, since their principal values run from 1.41 to 2.41 for Tl, from 2.21 to 3.26 for Ga, from −2.99 to −1.41 for O and from −2.70 to −1.10 for S.", "The lowest vibration at Γ, at 17 cm⁻¹, is too near zero to tell whether the crystal would distort."]}, "run_times": {"this_property": ["r²SCAN DFPT Γ-point phonons, permittivity and Born charges with their ground state (27 atoms, 36 k-points, further k-points of its own for the field's response): 3.9 min on 16 vCPUs (Intel Xeon)."]}}